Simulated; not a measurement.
{"formula": "Li3BO3", "space_group": "P2_1/c", "property": "point defect", "of": {"defect": "Li vacancy", "site": ["Li", "4e", 0.2239, 0.0231, 0.8879]}, "method": {"name": "r²SCAN supercell at one k-point, searched from several starting structures in PBEsol, corrected for its size, and set against HSE06's band edges", "program": "VASP 6.6.1, with our DFT code for the band edges and the permittivity, and pydefect 0.10.1 for the correction", "known_error": "This sort of defect wasn't checked systematically, but donors' levels deeper than 0.1 eV were 0.4 eV from measured ones on average, and anion vacancies' 0.6 eV, and localised holes were up to 0.8 eV too deep; formation energies were 0.5 eV off for Schottky and Frenkel pairs, nearly all in halides, and a like calculation of neutral oxygen vacancies was 0.8 eV off."}, "notes": ["The remaining notes are on the crystal's structure and ground state.", "The gap in r²SCAN is typically 20 to 30% too narrow, by our tests."], "caution": "Some of these results are doubtful; see the notes after them.", "values": {"host_band_gap_eV": 7.27, "stable_charges": [0, -1], "further_charges_may_be_stable": true, "transition_levels": [{"charges": "0/-1", "above_valence_band_eV": 1.75, "below_conduction_band_eV": 5.52, "kind": "hole localised at the defect"}], "formation_energy_with_fermi_level_at_valence_band_top_eV": {"0": 1.44, "-1": 3.18}, "formation_energy_with_fermi_level_in_mid_gap_eV": -0.45, "growth_for_these_energies": {"favours_the_defect": "most", "chemical_potentials_from_elements_at_0_K_eV": {"Li": -2.8}, "in_equilibrium_with": ["O₂ gas at 1000 K and 1 bar", "solid LiBO₂ from the Materials Project"]}, "opposite_growth": {"chemical_potentials_from_elements_at_0_K_eV": {"Li": -0.38}, "in_equilibrium_with": ["solid LiB₃ from the Materials Project", "solid Li₂O from the Materials Project"], "adds_to_formation_energy_eV": 2.42}, "unpaired_electrons": {"0": 1, "-1": 0}, "capture_of_a_carrier": {"charge_before": 0, "captures": "electron", "zero_phonon_line_eV": 5.52, "relaxation_energy_eV": 1.4, "mean_phonon_energy_meV": 95, "huang_rhys_factor": 14.8, "classical_barrier_to_nonradiative_capture_eV": 3.03, "emission_peak_if_radiative_eV": 4.12, "emission_width_at_300_K_eV": 0.88}}, "structure": {"cell": {"a": 3.24, "b": 9.143, "c": 8.272, "beta": 101}, "sites": [["Li", "4e", 0.0087, 0.2324, 0.4826], ["Li", "4e", 0.2239, 0.0231, 0.8879], ["Li", "4e", 0.4076, 0.5729, 0.8671], ["B", "4e", 0.302, 0.1861, 0.2458], ["O", "4e", 0.1363, 0.1736, 0.7215], ["O", "4e", 0.2725, 0.0935, 0.1118], ["O", "4e", 0.4728, 0.1375, 0.4015]], "relaxed_in": "r²SCAN", "starting_structure": "a measured one from the Crystallography Open Database"}, "ground_state": {"method": "r²SCAN", "program": "our DFT code", "energy_above_hull_meV_per_atom": 0, "magnetic_order": "none"}, "notes_on_the_results": {"notes": ["Charges from +1 to −1 were calculated, in a supercell of 112 atoms whose images lie 9.5 Å apart. There, at one mean-value k-point, away from Γ, VASP relaxed eleven defect structures with PBEsol, and then, with r²SCAN, the best at each charge that the defect held. A relaxation stops, often at its first step in the second functional, once it is predicted to gain under 4 meV more in the first or 8 meV in the second, and that gain is counted. One that runs out of steps may have up to 50 meV left. The size correction (after Kumagai and Oba) uses a static permittivity of 5.3 to 8.5 by axis. Of three sites it is on the one that is lowest at a charge of −1, by 0.05 and 0.07 eV in PBEsol. Its other charges were started only there, and on another site its levels may differ.", "Aligned by the mean electrostatic potential, HSE06's valence-band top lies 0.88 eV below r²SCAN's, and its conduction-band bottom 0.26 eV above r²SCAN's, whose gap is 6.13 eV with the supercell's settings. Unless it is said below, a deep level stays put while those edges move, so its depth changes by that edge's shift.", "At the level (0/−1) the hole is localised on a single O (one with 1 B and 4 Li neighbours). Its energy is taken from the orbital that it empties, in the distorted cell with that orbital filled, since r²SCAN would spread it out, and moves with the valence-band top from r²SCAN to HSE06. It isn't known whether the defect can turn positive, since no starting structure put a second hole into the first one's distortion.", "At a charge of −1, its 4 nearest O (at first 1.94 Å away) move about 0.15 Å outwards. At a charge of 0 the defect has the localised hole. 62% of its orbital is on one O, with 31% in all on two more O nearby. The first O's bond to B, of 1.37 Å, lengthens by 0.01 Å, and its 4 bonds to Li, of 1.87 to 2.19 Å, lengthen by between 0.08 and 0.49 Å.", "At a charge of 0 the defect can capture an electron from the conduction-band bottom, which frees 5.52 eV. The atoms then move, by 1.8 amu^½ Å in mass-weighted distance, and give 1.40 eV to phonons, so the emission peaks at 4.12 eV. Of that relaxation, 0.45 eV is the correction for the cell's size, mostly for the ions' polarisation beyond it. The motion and its forces are only those within the cell. By the forces that set off that motion, the phonons' mean energy is 95 meV, and so the Huang–Rhys factor is 15. That makes the band 0.86 eV wide at half its height in the cold, and 0.88 eV at 300 K. The two states' parabolas cross 3.0 eV up, which is the classical barrier to capture without light. Any error in HSE06's gap passes into these energies. Stiff modes rule the phonons' mean energy, so the Huang–Rhys factor is a lower bound. The electron is taken from its band's edge, though by this method it first traps itself in this crystal, by 1.02 eV, which would lower the zero-phonon line by as much. In our tests in GaN, this method's emission peaks were 0.15 to 0.9 eV too low.", "By this method a hole also traps itself in the perfect crystal, by 0.97 eV, so no more than the rest of its depth binds it to the defect.", "O₂ is taken as no richer than at 1000 K and 1 bar, and all else is at 0 K. With the Fermi level less than 4.09 eV below the conduction-band bottom its energy is below zero, so it would form until it had pushed the Fermi level back.", "HSE06 often makes so wide a gap too narrow, by a few tenths of an eV or, in the widest, by over 2 eV, so levels may lie further from one edge or both than is given, and one just inside the true gap may be missed. The edges' error also passes into the formation energies of charged states, and of those with a shallow or localised carrier."]}, "run_times": {"this_property": ["Our DFT code, r²SCAN single point (28 atoms, 48 k-points): 10 s on 4 vCPUs (AMD EPYC).", "Our DFT code, HSE06 single point (28 atoms, 20 k-points): 38 s on 16 vCPUs (AMD EPYC).", "Our DFT code, r²SCAN single point with band energies (28 atoms, 108 k-points, bands at 4 k-points): 7 s on 16 vCPUs (AMD EPYC).", "Our DFT code, r²SCAN DFPT Γ-point phonons, permittivity and Born charges with their ground state (28 atoms, 48 k-points, further k-points of its own for the field's response): 37 s on 16 vCPUs (AMD EPYC).", "pydefect, finite-size charge corrections, 20 runs: 2 to 4 s each on 4 vCPUs, summing to 46 s.", "Its runs, timed or not, include those on the perfect crystal, and any on an element, but not those behind its hull of competing phases."]}}